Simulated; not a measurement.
{"series": "Ir(CH3C(O)CC(CH3)O)(C2H4)2* → Ir(C2H4)2* + CH3C(O)CC(CH3)O*, on the clean faces of conductors", "what_changes": "the face", "about": "These values are gathered from the members' own records, and the series may have further members that aren't given here. A pair of members is compared in the methods that have both. The methods disagree on it if two put it in opposite orders, each by more than any stated margin, and it's otherwise too close to tell if one is within that margin. Signs are counted likewise. A percentage is null where the mean size is within the margin. Agreement between methods doesn't show that they're right.", "quantities": [{"quantity": "the reaction's energy, in eV", "methods_and_checks": ["Plane-wave PAW DFT. rev-vdW-DF2 made the structures and vibrations, from starts that learned potentials proposed, and r²SCAN+rVV10, optB88-vdW and RPBE are single points on those structures. optB88-vdW is close kin to rev-vdW-DF2, so their agreement shows little, and RPBE has no dispersion, so it binds large fragments too weakly. A star marks what is adsorbed. Each fragment is alone in its cell on a clean face, where a film that grows is crowded and rough. Energies are electronic, with no zero-point energy unless they say so. Against 9 binding energies of H, O and small molecules on Ru, Rh and Ir, derived from measurements, the mean absolute error was 0.33 eV (29% of the mean size) in rev-vdW-DF2, 0.49 (43%) in r²SCAN+rVV10, 0.33 (29%) in optB88-vdW and 0.29 (25%) in RPBE. In rev-vdW-DF2, all of them were too strong. RPBE's error is mostly that of NH₃ and two alkanes, which it binds too weakly or not at all. In rev-vdW-DF2, 7 differences between them of over 0.2 eV (0.61 on average) were 25% off, and 100% had the right sign. So rev-vdW-DF2 missed our pass mark (0.2 eV and 25%, with differences under 50% off and 85% right in sign). Trends between faces are barely tested. No measured case had a halogen, a precursor or a large ligand, or was on Mo or a compound. In all 26 whole reactions that were checked against tabulated enthalpies (of metal halides, carbonyls and RuO₄), all four methods put the way from the gaseous precursor to the film too far uphill, by a mean 1.6 to 1.9 eV a molecule (47% to 57% of the mean size). Their spread doesn't show this error, and how it's shared among the steps is unknown."], "members": [{"member": "Ir(111)", "rev-vdW-DF2": -0.29, "r²SCAN+rVV10": -0.39, "optB88-vdW": -0.26, "RPBE": -0.54}, {"member": "Ir(211)", "rev-vdW-DF2": -0.95, "r²SCAN+rVV10": -0.96, "optB88-vdW": -0.99, "RPBE": -1.57}], "agreement": {"margin": 0.05, "all methods but RPBE": {"on_each_member's_sign": {"agree": 2, "disagree": 0}, "on_each_pair's_order": {"agree": 1, "disagree": 0}}, "all methods": {"on_each_member's_sign": {"agree": 2, "disagree": 0}, "on_each_pair's_order": {"agree": 1, "disagree": 0}}, "r²SCAN+rVV10 against rev-vdW-DF2": {"on_each_member's_sign": {"agree": 2, "disagree": 0}, "on_each_pair's_order": {"agree": 1, "disagree": 0}, "mean_difference": -0.055, "mean_absolute_difference_as_percent_of_the_mean_size": 8.9, "mean_absolute_difference_in_changes_between_members_as_percent_of_their_mean_size": 13.6}, "optB88-vdW against rev-vdW-DF2": {"on_each_member's_sign": {"agree": 2, "disagree": 0}, "on_each_pair's_order": {"agree": 1, "disagree": 0}, "mean_difference": -0.005, "mean_absolute_difference_as_percent_of_the_mean_size": 5.6, "mean_absolute_difference_in_changes_between_members_as_percent_of_their_mean_size": 10.6}, "RPBE against rev-vdW-DF2": {"on_each_member's_sign": {"agree": 2, "disagree": 0}, "on_each_pair's_order": {"agree": 1, "disagree": 0}, "mean_difference": -0.435, "mean_absolute_difference_as_percent_of_the_mean_size": 70.2, "mean_absolute_difference_in_changes_between_members_as_percent_of_their_mean_size": 56.1}}}, {"quantity": "the barrier, as the rise from the reactants to the highest of them, the top and the products, in eV", "methods_and_checks": ["Plane-wave PAW DFT. rev-vdW-DF2 made the structures and vibrations, from starts that learned potentials proposed, and r²SCAN+rVV10, optB88-vdW and RPBE are single points on those structures. optB88-vdW is close kin to rev-vdW-DF2, so their agreement shows little, and RPBE has no dispersion, so it binds large fragments too weakly. A star marks what is adsorbed. Each fragment is alone in its cell on a clean face, where a film that grows is crowded and rough. Energies are electronic, with no zero-point energy unless they say so. Against 15 barriers of small molecules on Ru, Rh, Ir and NiAl, derived from measurements (three are those of functionals that match molecular beams, one of them RPBE), the mean absolute error was 0.41 eV (46% of the mean size) in rev-vdW-DF2, 0.50 (55%) in r²SCAN+rVV10, 0.35 (39%) in optB88-vdW and 0.16 (18%) in RPBE. On average rev-vdW-DF2 put the 7 from the gas 0.56 eV (77%) too low, the 5 splittings on the surface 0.29 eV (31%) too low and the 3 recombinations 0.28 eV (22%) too high. In rev-vdW-DF2, 29 differences between them of over 0.2 eV (0.87 on average) were 58% off, and 86% had the right sign. So rev-vdW-DF2 missed our pass mark (0.2 eV and 25%, with differences under 50% off and 85% right in sign). RPBE met it. Trends between faces are barely tested. No measured case had a halogen, a precursor or a large ligand, or was on Mo or a silicide. In all 26 whole reactions that were checked against tabulated enthalpies (of metal halides, carbonyls and RuO₄), all four methods put the way from the gaseous precursor to the film too far uphill, by a mean 1.6 to 1.9 eV a molecule (47% to 57% of the mean size). Their spread doesn't show this error, and how it's shared among the steps is unknown."], "members": [{"member": "Ir(111)", "note": "On the lowest proposed path DFT found no saddle, and its start relaxed straight to the products.", "rev-vdW-DF2": 0.11, "r²SCAN+rVV10": 0.14, "optB88-vdW": 0.06, "RPBE": 0.1}, {"member": "Ir(211)", "rev-vdW-DF2": 0.28, "r²SCAN+rVV10": 0.27, "optB88-vdW": 0.24, "RPBE": 0.15}], "agreement": {"margin": 0.05, "all methods but RPBE": {"on_each_member's_sign": {"agree": 2, "disagree": 0}, "on_each_pair's_order": {"agree": 1, "disagree": 0}}, "all methods": {"on_each_member's_sign": {"agree": 2, "disagree": 0}, "on_each_pair's_order": {"agree": 0, "disagree": 0, "too_close_to_tell": 1}}, "r²SCAN+rVV10 against rev-vdW-DF2": {"on_each_member's_sign": {"agree": 2, "disagree": 0}, "on_each_pair's_order": {"agree": 1, "disagree": 0}, "mean_difference": 0.01, "mean_absolute_difference_as_percent_of_the_mean_size": 10.3, "mean_absolute_difference_in_changes_between_members_as_percent_of_their_mean_size": 23.5}, "optB88-vdW against rev-vdW-DF2": {"on_each_member's_sign": {"agree": 2, "disagree": 0}, "on_each_pair's_order": {"agree": 1, "disagree": 0}, "mean_difference": -0.045, "mean_absolute_difference_as_percent_of_the_mean_size": 23.1, "mean_absolute_difference_in_changes_between_members_as_percent_of_their_mean_size": 5.9}, "RPBE against rev-vdW-DF2": {"on_each_member's_sign": {"agree": 2, "disagree": 0}, "on_each_pair's_order": {"agree": 0, "disagree": 0, "too_close_to_tell": 1}, "mean_difference": -0.07, "mean_absolute_difference_as_percent_of_the_mean_size": 35.9, "mean_absolute_difference_in_changes_between_members_as_percent_of_their_mean_size": 70.6}}}]}